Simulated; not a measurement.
{"pair": "N–Na", "atomic_numbers": [7, 11], "series": ["Short-range repulsion between N and another atom", "Short-range repulsion between Na and another atom"], "about": "The energy of two neutral atoms as they're pushed together, over that of the separate atoms in the same method. It sets how an ion scatters and slows in plasma etching, sputtering and implantation. Each value is that of the lowest electronic state found with the nuclei at rest. A real collision can be too fast to stay in that state, and can eject electrons, and in a solid the neighbours change the last few eV.", "method": "All-electron calculations in PySCF, spin-unrestricted, with scalar relativity (spin-free X2C), Gaussian nuclei, density fitting and no spin–orbit coupling. The basis is Dyall's uncontracted all-electron triple-zeta one, to which we added even-tempered diffuse functions, and d and f functions in its gaps. It has no counterpoise correction. Of the functionals, r²SCAN is the main one, and only ωB97M-V has a term for dispersion.", "search": "At each distance r²SCAN searched the spins and the numbers of filled σ, π, δ and φ orbitals, in the like double-zeta basis, with real orbitals and the symmetry C2v. It moved one electron at a time, tried the neighbouring distances' configurations and orbitals, and tried opposite spins on the two atoms. The other methods ranked up to twelve of its configurations within 2 eV of its lowest, in that basis. Its own lowest few and each of theirs were then run in the triple-zeta basis, where each method gives its lowest. They all start from r²SCAN's orbitals, so they can miss a state that it puts higher or lacks, as where Hartree–Fock would part the two spins further, or slide into another of the same symmetry. No solution's stability was tested, so one may be a saddle point, and too high. For each free atom, up to eight within 2 eV were run in every method. A d-block atom was also run from every high-spin filling of its s and d orbitals, and of their hybrids. Under about 100 eV, Hartree–Fock then made a like search of its own for the pair, and gives the lower of its two results. MP2 and CCSD(T) weren't run on that search's states.", "correlated_methods": "CCSD(T) is unrestricted MP2 in the triple-zeta basis, plus the difference between CCSD(T) and MP2 in the double-zeta one, without its highest empty orbitals. For the pair it's the lowest over the configurations that are lowest in r²SCAN, ωB97M-V or MP2. A run with an amplitude over 0.6 has broken down, and isn't counted, for the pair or for an atom. CCSD(T) also needs the same Hartree–Fock determinant in both bases. So under 100 eV it isn't given where a jump in the difference between their MP2 correlation energies suggests otherwise, as at about 0.2% of points. MP2 and CCSD(T) correlate all 18 electrons.", "formulas": "ZBL, Kr–C and Molière aren't calculations of this pair. They're the general screened Coulomb formulas that simulators of sputtering and implantation use, with the last two on Firsov's screening length, as in SDTrimSP's manual (Mutzke et al., report IPP 2019-02).", "numerical_checks": "A sample of 89 pairs was searched again, about twice as widely. Atoms with open d shells are the hardest to search, and there is one such atom in 39 of those pairs, and two in 14. Of the sample's 1845 distances, the second search was over 0.05 eV lower at 5 (at worst by 0.08 eV, for Mg–La at 2.2 Å, or 4% of its energy of 2.11 eV), and the first at 4 (at worst by 0.12 eV, for Br–Zr at 2 Å, or 7.1% of its energy of -1.67 eV). At 24 test geometries of 12 pairs, a much finer grid, exact integrals on the same density, and dropping fewer nearly dependent functions each moved r²SCAN's repulsion by at most 0.004 eV, and at most 0.7%.", "lab_check": "This sort of pair hasn't been checked against measurements, which we have only for pairs of noble gases. Pairs of noble gases missed our check against 26 curves of 14 pairs, which were fitted to the scattering of fast beams between 1954 and 1974, and mostly come from one review (Leonas, Sov. Phys. Usp. 15, 266 (1973)). At the middles of those curves, from 0.4 to 78 eV, r²SCAN's closest approach is off by a mean 5.4% (the mark was 5%, the signed mean is +3.7% and the worst 13%), CCSD(T)'s by 5.4% and the ZBL formula's by 9.7%. In its changes between pairs, of a mean 0.61 Å, r²SCAN is off by 21% (the mark was a third), with the right sign in 219 of the 222 over 0.1 Å.", "doubts": ["Some of these results are doubtful; see the notes after them."], "free_atoms_in_r²SCAN": {"N": {"spin": 3, "highest_filled_level_eV": -8.89}, "Na": {"spin": 1, "highest_filled_level_eV": -3.11}}, "energies_eV": [{"distance_Å": 0.07, "r²SCAN": 10036.0, "LDA": 10032.0, "PBE0": 10036.9, "ωB97M-V": 10038.6, "Hartree–Fock": 10042.4, "MP2": 10038.1, "CCSD(T)": 10038.3, "ZBL": 9711.6, "Kr–C": 10196.7, "Molière": 9698.6}, {"distance_Å": 0.1, "r²SCAN": 5970.1, "LDA": 5964.9, "PBE0": 5970.3, "ωB97M-V": 5972.0, "Hartree–Fock": 5975.4, "MP2": 5971.3, "CCSD(T)": 5971.5, "ZBL": 5732.6, "Kr–C": 6069.3, "Molière": 5787.2}, {"distance_Å": 0.125, "r²SCAN": 4187.9, "LDA": 4182.4, "PBE0": 4187.6, "ωB97M-V": 4188.9, "Hartree–Fock": 4191.9, "MP2": 4188.0, "CCSD(T)": 4188.2, "ZBL": 4021.3, "Kr–C": 4283.8, "Molière": 4093.3}, {"distance_Å": 0.15, "r²SCAN": 3081.7, "LDA": 3076.0, "PBE0": 3081.0, "ωB97M-V": 3082.2, "Hartree–Fock": 3084.8, "MP2": 3081.2, "CCSD(T)": 3081.2, "ZBL": 2959.6, "Kr–C": 3173.8, "Molière": 3037.2}, {"distance_Å": 0.2, "r²SCAN": 1860.3, "LDA": 1854.2, "PBE0": 1859.2, "ωB97M-V": 1860.3, "Hartree–Fock": 1862.9, "MP2": 1859.4, "CCSD(T)": 1859.2, "ZBL": 1758.6, "Kr–C": 1917.0, "Molière": 1839.4}, {"distance_Å": 0.25, "r²SCAN": 1229.2, "LDA": 1223.6, "PBE0": 1228.5, "ωB97M-V": 1229.3, "Hartree–Fock": 1233.1, "MP2": 1230.1, "CCSD(T)": 1230.1, "ZBL": 1131.9, "Kr–C": 1258.9, "Molière": 1214.1}, {"distance_Å": 0.3, "r²SCAN": 844.8, "LDA": 840.2, "PBE0": 844.4, "ωB97M-V": 845.1, "Hartree–Fock": 848.5, "MP2": 846.0, "CCSD(T)": 845.9, "ZBL": 768.0, "Kr–C": 873.1, "Molière": 850.3}, {"distance_Å": 0.35, "r²SCAN": 591.6, "LDA": 587.7, "PBE0": 591.2, "ωB97M-V": 591.8, "Hartree–Fock": 594.8, "MP2": 592.6, "CCSD(T)": 592.4, "ZBL": 541.4, "Kr–C": 629.2, "Molière": 622.0}, {"distance_Å": 0.4, "r²SCAN": 420.3, "LDA": 417.0, "PBE0": 420.0, "ωB97M-V": 420.5, "Hartree–Fock": 423.3, "MP2": 421.2, "CCSD(T)": 421.0, "ZBL": 393.2, "Kr–C": 466.6, "Molière": 470.4}, {"distance_Å": 0.45, "r²SCAN": 303.1, "LDA": 300.1, "PBE0": 302.9, "ωB97M-V": 303.3, "Hartree–Fock": 305.8, "MP2": 303.9, "CCSD(T)": 303.7, "ZBL": 292.5, "Kr–C": 353.7, "Molière": 365.0}, {"distance_Å": 0.5, "r²SCAN": 221.4, "LDA": 218.6, "PBE0": 221.2, "ωB97M-V": 221.7, "Hartree–Fock": 224.3, "MP2": 222.1, "CCSD(T)": 222.2, "ZBL": 222.0, "Kr–C": 273.0, "Molière": 288.9}, {"distance_Å": 0.6, "r²SCAN": 123.5, "LDA": 121.1, "PBE0": 123.2, "ωB97M-V": 123.6, "Hartree–Fock": 125.7, "MP2": 123.9, "CCSD(T)": 124.0, "ZBL": 134.1, "Kr–C": 169.6, "Molière": 189.4}, {"distance_Å": 0.7, "r²SCAN": 72.76, "LDA": 70.21, "PBE0": 72.48, "ωB97M-V": 72.53, "Hartree–Fock": 75.29, "MP2": 72.83, "CCSD(T)": 73.03, "ZBL": 85.13, "Kr–C": 110.1, "Molière": 129.4}, {"distance_Å": 0.8, "r²SCAN": 45.04, "LDA": 42.78, "PBE0": 44.76, "ωB97M-V": 44.73, "Hartree–Fock": 48.04, "MP2": 45.1, "CCSD(T)": 45.26, "ZBL": 56.12, "Kr–C": 73.96, "Molière": 90.91}, {"distance_Å": 0.9, "r²SCAN": 29.39, "LDA": 27.41, "PBE0": 29.16, "ωB97M-V": 29.04, "Hartree–Fock": 32.28, "MP2": 29.48, "CCSD(T)": 29.59, "ZBL": 38.1, "Kr–C": 51.09, "Molière": 65.16}, {"distance_Å": 1.0, "r²SCAN": 19.99, "LDA": 18.28, "PBE0": 19.81, "ωB97M-V": 19.61, "Hartree–Fock": 22.78, "MP2": 20.1, "CCSD(T)": 20.16, "ZBL": 26.47, "Kr–C": 36.11, "Molière": 47.4}, {"distance_Å": 1.1, "r²SCAN": 13.92, "LDA": 12.44, "PBE0": 13.78, "ωB97M-V": 13.5, "Hartree–Fock": 16.58, "MP2": 14.03, "CCSD(T)": 14.03, "ZBL": 18.75, "Kr–C": 26.01, "Molière": 34.86}, {"distance_Å": 1.2, "r²SCAN": 9.781, "LDA": 8.477, "PBE0": 9.656, "ωB97M-V": 9.328, "Hartree–Fock": 12.27, "MP2": 9.86, "CCSD(T)": 9.798, "ZBL": 13.49, "Kr–C": 19.03, "Molière": 25.87}, {"distance_Å": 1.3, "r²SCAN": 6.913, "LDA": 5.753, "PBE0": 6.796, "ωB97M-V": 6.422, "Hartree–Fock": 9.235, "MP2": 6.951, "CCSD(T)": 6.827, "ZBL": 9.839, "Kr–C": 14.1, "Molière": 19.34}, {"distance_Å": 1.4, "r²SCAN": 4.586, "LDA": 3.763, "PBE0": 4.546, "ωB97M-V": 4.426, "Hartree–Fock": 6.475, "MP2": 4.857, "CCSD(T)": 4.766, "ZBL": 7.265, "Kr–C": 10.57, "Molière": 14.54}, {"distance_Å": 1.5, "r²SCAN": 2.526, "LDA": 1.834, "PBE0": 2.509, "ωB97M-V": 2.444, "Hartree–Fock": 4.288, "MP2": 2.774, "CCSD(T)": 2.708, "ZBL": 5.424, "Kr–C": 7.993, "Molière": 11.0}, {"distance_Å": 1.6, "r²SCAN": 1.164, "LDA": 0.569, "PBE0": 1.167, "ωB97M-V": 1.09, "Hartree–Fock": 2.852, "MP2": 1.408, "CCSD(T)": 1.338, "ZBL": 4.091, "Kr–C": 6.091, "Molière": 8.352}, {"distance_Å": 1.8, "r²SCAN": -0.225, "LDA": -0.744, "PBE0": -0.195, "ωB97M-V": -0.294, "Hartree–Fock": 1.394, "MP2": 0.026, "CCSD(T)": -0.054, "ZBL": 2.391, "Kr–C": 3.604, "Molière": 4.872}, {"distance_Å": 2.0, "r²SCAN": -0.873, "LDA": -1.429, "PBE0": -0.89, "ωB97M-V": -0.97, "Hartree–Fock": 0.731, "MP2": -0.383, "CCSD(T)": -0.522, "ZBL": 1.445, "Kr–C": 2.173, "Molière": 2.878}], "closest_approach": {"about": "The turning point of a head-on collision with that energy in the centre-of-mass frame, by interpolating each method's energies.", "values": [{"energy_eV": 1, "distance_Å": {"r²SCAN": 1.616, "LDA": 1.56, "PBE0": 1.617, "ωB97M-V": 1.609, "Hartree–Fock": 1.901, "MP2": 1.64, "CCSD(T)": 1.633, "ZBL": 2.154, "Kr–C": 2.318, "Molière": 2.413}, "formulas'_errors_in_%_of_r²SCAN's_distance": {"ZBL": 33.3, "Kr–C": 43.4, "Molière": 49.3}, "of_the_methods_but_Hartree–Fock": {"spread_in_%_of_r²SCAN's_distance": 5.0, "against_ZBL": "all stop the atoms closer together"}}, {"energy_eV": 3, "distance_Å": {"r²SCAN": 1.474, "LDA": 1.437, "PBE0": 1.472, "ωB97M-V": 1.469, "Hartree–Fock": 1.587, "MP2": 1.487, "CCSD(T)": 1.483, "ZBL": 1.714, "Kr–C": 1.872, "Molière": 1.984}, "formulas'_errors_in_%_of_r²SCAN's_distance": {"ZBL": 16.3, "Kr–C": 27.0, "Molière": 34.6}, "of_the_methods_but_Hartree–Fock": {"spread_in_%_of_r²SCAN's_distance": 3.4, "against_ZBL": "all stop the atoms closer together"}}, {"energy_eV": 10, "distance_Å": {"r²SCAN": 1.194, "LDA": 1.157, "PBE0": 1.19, "ωB97M-V": 1.181, "Hartree–Fock": 1.273, "MP2": 1.196, "CCSD(T)": 1.194, "ZBL": 1.295, "Kr–C": 1.42, "Molière": 1.534}, "formulas'_errors_in_%_of_r²SCAN's_distance": {"ZBL": 8.5, "Kr–C": 18.9, "Molière": 28.5}, "of_the_methods_but_Hartree–Fock": {"spread_in_%_of_r²SCAN's_distance": 3.3, "against_ZBL": "all stop the atoms closer together"}}, {"energy_eV": 30, "distance_Å": {"r²SCAN": 0.895, "LDA": 0.879, "PBE0": 0.893, "ωB97M-V": 0.892, "Hartree–Fock": 0.92, "MP2": 0.896, "CCSD(T)": 0.897, "ZBL": 0.965, "Kr–C": 1.056, "Molière": 1.15}, "formulas'_errors_in_%_of_r²SCAN's_distance": {"ZBL": 7.8, "Kr–C": 18.0, "Molière": 28.5}, "of_the_methods_but_Hartree–Fock": {"spread_in_%_of_r²SCAN's_distance": 2.0, "against_ZBL": "all stop the atoms closer together"}}, {"energy_eV": 100, "distance_Å": {"r²SCAN": 0.639, "LDA": 0.634, "PBE0": 0.638, "ωB97M-V": 0.639, "Hartree–Fock": 0.643, "MP2": 0.639, "CCSD(T)": 0.64, "ZBL": 0.663, "Kr–C": 0.723, "Molière": 0.772}, "formulas'_errors_in_%_of_r²SCAN's_distance": {"ZBL": 3.9, "Kr–C": 13.3, "Molière": 20.9}, "of_the_methods_but_Hartree–Fock": {"spread_in_%_of_r²SCAN's_distance": 0.8, "against_ZBL": "all stop the atoms closer together"}}, {"energy_eV": 300, "distance_Å": {"r²SCAN": 0.4516, "LDA": 0.45, "PBE0": 0.4515, "ωB97M-V": 0.4517, "Hartree–Fock": 0.453, "MP2": 0.452, "CCSD(T)": 0.4519, "ZBL": 0.4456, "Kr–C": 0.4814, "Molière": 0.4917}, "formulas'_errors_in_%_of_r²SCAN's_distance": {"ZBL": -1.3, "Kr–C": 6.6, "Molière": 8.9}, "of_the_methods_but_Hartree–Fock": {"spread_in_%_of_r²SCAN's_distance": 0.4, "against_ZBL": "all stop the atoms farther apart"}}, {"energy_eV": 1000, "distance_Å": {"r²SCAN": 0.2771, "LDA": 0.2764, "PBE0": 0.277, "ωB97M-V": 0.2771, "Hartree–Fock": 0.2776, "MP2": 0.2772, "CCSD(T)": 0.2772, "ZBL": 0.2654, "Kr–C": 0.2807, "Molière": 0.2764}, "formulas'_errors_in_%_of_r²SCAN's_distance": {"ZBL": -4.2, "Kr–C": 1.3, "Molière": -0.3}, "of_the_methods_but_Hartree–Fock": {"spread_in_%_of_r²SCAN's_distance": 0.3, "against_ZBL": "all stop the atoms farther apart"}}, {"energy_eV": 3000, "distance_Å": {"r²SCAN": 0.1524, "LDA": 0.1522, "PBE0": 0.1523, "ωB97M-V": 0.1524, "Hartree–Fock": 0.1525, "MP2": 0.1523, "CCSD(T)": 0.1524, "ZBL": 0.1488, "Kr–C": 0.1551, "Molière": 0.1511}, "formulas'_errors_in_%_of_r²SCAN's_distance": {"ZBL": -2.3, "Kr–C": 1.8, "Molière": -0.8}, "of_the_methods_but_Hartree–Fock": {"spread_in_%_of_r²SCAN's_distance": 0.1, "against_ZBL": "all stop the atoms farther apart"}}]}, "momentum_transfer_cross_section": {"about": "The classical scattering integral of 1 − cos θ over the impact area, at that energy in the centre-of-mass frame, by our own quadrature. A calculated curve counts only where it's positive, so the pair's attraction is left out. The nuclear stopping is the energy that the moving atom loses to one at rest, integrated over the impact area, and so is that area times half its loss in a head-on collision. It's for the elements' mean masses, and leaves out electronic stopping.", "values": [{"energy_eV": 100, "area_Å²": {"r²SCAN": 1.6, "LDA": 1.57, "PBE0": 1.6, "ωB97M-V": 1.6, "MP2": 1.6, "CCSD(T)": 1.61, "ZBL": 1.78, "Kr–C": 2.12, "Molière": 2.49}, "formulas'_errors_in_%_of_r²SCAN's_area": {"ZBL": 11.1, "Kr–C": 32.7, "Molière": 55.1}, "nuclear_stopping": {"N on Na": {"energy_in_the_laboratory_eV": 161, "eV_Å²": {"r²SCAN": 121.0, "ZBL": 135.0}}, "Na on N": {"energy_in_the_laboratory_eV": 264, "eV_Å²": {"r²SCAN": 199.0, "ZBL": 221.0}}}}, {"energy_eV": 300, "area_Å²": {"r²SCAN": 0.828, "LDA": 0.82, "PBE0": 0.827, "ωB97M-V": 0.828, "MP2": 0.829, "CCSD(T)": 0.829, "ZBL": 0.846, "Kr–C": 0.998, "Molière": 1.09}, "formulas'_errors_in_%_of_r²SCAN's_area": {"ZBL": 2.1, "Kr–C": 20.5, "Molière": 32.0}, "nuclear_stopping": {"N on Na": {"energy_in_the_laboratory_eV": 483, "eV_Å²": {"r²SCAN": 188.0, "ZBL": 192.0}}, "Na on N": {"energy_in_the_laboratory_eV": 792, "eV_Å²": {"r²SCAN": 309.0, "ZBL": 315.0}}}}, {"energy_eV": 1000, "area_Å²": {"r²SCAN": 0.349, "LDA": 0.347, "PBE0": 0.349, "ωB97M-V": 0.349, "MP2": 0.35, "CCSD(T)": 0.35, "ZBL": 0.326, "Kr–C": 0.373, "Molière": 0.374}, "formulas'_errors_in_%_of_r²SCAN's_area": {"ZBL": -6.7, "Kr–C": 6.8, "Molière": 7.1}, "nuclear_stopping": {"N on Na": {"energy_in_the_laboratory_eV": 1609, "eV_Å²": {"r²SCAN": 264.0, "ZBL": 247.0}}, "Na on N": {"energy_in_the_laboratory_eV": 2641, "eV_Å²": {"r²SCAN": 434.0, "ZBL": 405.0}}}}, {"energy_eV": 3000, "area_Å²": {"r²SCAN": 0.123, "LDA": 0.123, "PBE0": 0.123, "ωB97M-V": 0.123, "MP2": 0.123, "CCSD(T)": 0.123, "ZBL": 0.115, "Kr–C": 0.127, "Molière": 0.123}, "formulas'_errors_in_%_of_r²SCAN's_area": {"ZBL": -6.5, "Kr–C": 3.3, "Molière": -0.5}, "nuclear_stopping": {"N on Na": {"energy_in_the_laboratory_eV": 4828, "eV_Å²": {"r²SCAN": 280.0, "ZBL": 262.0}}, "Na on N": {"energy_in_the_laboratory_eV": 7924, "eV_Å²": {"r²SCAN": 459.0, "ZBL": 429.0}}}}]}, "electronic_states": {"about": "In r²SCAN. The screening is the energy as a share of the bare nuclei's repulsion. The spin is the excess of electrons with one spin over those with the other, or 2S. Where S² is well over S(S + 1), the determinant mixes several spin states, and its spin needn't be the true ground state's. Other methods' spins are given where their lowest configuration's differs. A dipole is positive if the second atom's end is. The next configuration's energy is over the lowest's, and is given only where one that was run lies within 1 eV. It has to differ in its numbers of σ, π, δ or φ electrons, or of doubly filled orbitals.", "values": [{"distance_Å": 0.07, "screening": 0.634, "electrons": "10 σ, 8 π", "spin": 0, "S²": 0.0, "highest_filled_level_eV": -9.8, "dipole_D": -0.48, "starts_tried": 4}, {"distance_Å": 0.1, "screening": 0.538, "electrons": "10 σ, 8 π", "spin": 0, "S²": 0.0, "highest_filled_level_eV": -9.45, "dipole_D": -0.79, "starts_tried": 5}, {"distance_Å": 0.125, "screening": 0.472, "electrons": "10 σ, 8 π", "spin": 0, "S²": 0.0, "highest_filled_level_eV": -9.32, "dipole_D": -0.99, "starts_tried": 5}, {"distance_Å": 0.15, "screening": 0.417, "electrons": "10 σ, 8 π", "spin": 0, "S²": 0.0, "highest_filled_level_eV": -9.24, "dipole_D": -1.15, "starts_tried": 6}, {"distance_Å": 0.2, "screening": 0.336, "electrons": "10 σ, 8 π", "spin": 0, "S²": 0.0, "highest_filled_level_eV": -9.07, "dipole_D": -1.3, "next_configuration_eV": 0.56, "starts_tried": 9}, {"distance_Å": 0.25, "screening": 0.277, "electrons": "12 σ, 6 π", "spin": 2, "S²": 2.02, "highest_filled_level_eV": -5.89, "dipole_D": -2.11, "next_configuration_eV": 0.45, "starts_tried": 11}, {"distance_Å": 0.3, "screening": 0.229, "electrons": "12 σ, 6 π", "spin": 2, "S²": 2.02, "highest_filled_level_eV": -5.54, "dipole_D": -2.24, "next_configuration_eV": 0.5, "starts_tried": 11}, {"distance_Å": 0.35, "screening": 0.187, "electrons": "12 σ, 6 π", "spin": 2, "S²": 2.03, "highest_filled_level_eV": -5.3, "dipole_D": -2.21, "next_configuration_eV": 0.52, "starts_tried": 11}, {"distance_Å": 0.4, "screening": 0.152, "electrons": "12 σ, 6 π", "spin": 2, "S²": 2.02, "highest_filled_level_eV": -4.9, "dipole_D": -2.42, "next_configuration_eV": 0.36, "starts_tried": 16}, {"distance_Å": 0.45, "screening": 0.123, "electrons": "11 σ, 7 π", "spin": 2, "S²": 2.03, "highest_filled_level_eV": -4.03, "dipole_D": 1.07, "next_configuration_eV": 0.17, "starts_tried": 18}, {"distance_Å": 0.5, "screening": 0.0999, "electrons": "11 σ, 7 π", "spin": 2, "S²": 2.0, "highest_filled_level_eV": -3.99, "dipole_D": 0.8, "starts_tried": 18}, {"distance_Å": 0.6, "screening": 0.0668, "electrons": "11 σ, 7 π", "spin": 2, "S²": 2.0, "highest_filled_level_eV": -4.07, "dipole_D": -0.11, "next_configuration_eV": 0.6, "starts_tried": 13}, {"distance_Å": 0.7, "screening": 0.0459, "electrons": "10 σ, 8 π", "spin": 0, "S²": 0.0, "highest_filled_level_eV": -3.15, "dipole_D": 6.73, "spin_in_other_methods": {"Hartree–Fock": 2}, "next_configuration_eV": 0.61, "starts_tried": 10}, {"distance_Å": 0.8, "screening": 0.0325, "electrons": "10 σ, 8 π", "spin": 0, "S²": 0.0, "highest_filled_level_eV": -3.62, "dipole_D": 6.64, "starts_tried": 10}, {"distance_Å": 0.9, "screening": 0.0239, "electrons": "10 σ, 8 π", "spin": 0, "S²": 0.0, "highest_filled_level_eV": -3.99, "dipole_D": 6.53, "starts_tried": 7}, {"distance_Å": 1.0, "screening": 0.018, "electrons": "10 σ, 8 π", "spin": 0, "S²": 0.0, "highest_filled_level_eV": -4.19, "dipole_D": 6.35, "starts_tried": 7}, {"distance_Å": 1.1, "screening": 0.0138, "electrons": "10 σ, 8 π", "spin": 0, "S²": 0.0, "highest_filled_level_eV": -4.28, "dipole_D": 6.13, "starts_tried": 7}, {"distance_Å": 1.2, "screening": 0.0106, "electrons": "10 σ, 8 π", "spin": 0, "S²": 0.0, "highest_filled_level_eV": -4.29, "dipole_D": 5.94, "starts_tried": 7}, {"distance_Å": 1.3, "screening": 0.00811, "electrons": "10 σ, 8 π", "spin": 0, "S²": 0.0, "highest_filled_level_eV": -4.27, "dipole_D": 5.85, "next_configuration_eV": 0.66, "starts_tried": 7}, {"distance_Å": 1.4, "screening": 0.00579, "electrons": "11 σ, 7 π", "spin": 2, "S²": 2.01, "highest_filled_level_eV": -3.5, "dipole_D": 5.75, "spin_in_other_methods": {"ωB97M-V": 0, "CCSD(T)": 0}, "next_configuration_eV": 0.36, "starts_tried": 13}, {"distance_Å": 1.5, "screening": 0.00342, "electrons": "11 σ, 7 π", "spin": 2, "S²": 2.02, "highest_filled_level_eV": -3.29, "dipole_D": 6.06, "starts_tried": 13}, {"distance_Å": 1.6, "screening": 0.00168, "electrons": "11 σ, 7 π", "spin": 2, "S²": 2.02, "highest_filled_level_eV": -3.14, "dipole_D": 6.32, "next_configuration_eV": 0.69, "starts_tried": 13}, {"distance_Å": 1.8, "screening": -0.000366, "electrons": "11 σ, 7 π", "spin": 2, "S²": 2.02, "highest_filled_level_eV": -2.88, "dipole_D": 6.91, "next_configuration_eV": 0.13, "starts_tried": 14}, {"distance_Å": 2.0, "screening": -0.00158, "electrons": "12 σ, 6 π", "spin": 2, "S²": 2.12, "highest_filled_level_eV": -3.25, "dipole_D": 5.73, "next_configuration_eV": 0.23, "starts_tried": 16}]}, "convergence_with_the_basis": [{"distance_Å": 0.15, "r²SCAN_eV": {"double_zeta": 3089.5, "triple_zeta": 3081.7, "quadruple_zeta": 3081.4}, "triple_over_quadruple_in_%": 0.0}, {"distance_Å": 0.45, "r²SCAN_eV": {"double_zeta": 306.0, "triple_zeta": 303.1, "quadruple_zeta": 302.9}, "triple_over_quadruple_in_%": 0.1}, {"distance_Å": 0.9, "r²SCAN_eV": {"double_zeta": 29.89, "triple_zeta": 29.39, "quadruple_zeta": 29.34}, "triple_over_quadruple_in_%": 0.2}, {"distance_Å": 1.5, "r²SCAN_eV": {"double_zeta": 2.584, "triple_zeta": 2.526, "quadruple_zeta": 2.52}, "triple_over_quadruple_in_%": 0.2}], "against_VASP": {"about": "How close VASP's PAW files can come. These are other runs than those above: r²SCAN without spin and with Fermi smearing of 0.3 eV, for the pair and its atoms, so that both codes treat spin and occupations alike. The values are free energies. VASP had its PBE-made files, a cubic box of 11 Å and the stated cutoff. Its error is against PySCF with all electrons, and includes those of its frozen cores, its overlapping spheres, its cutoff and its box, and that of PySCF's basis. The box's reached 3.5% in tests with Cs, at 3 eV. VASP's error is given as a percentage only where the all-electron repulsion is over 3 eV. A null is a run that didn't converge or finish, as VASP's may not where its spheres overlap far.", "values": [{"distance_Å": 0.5, "all_electrons_eV": 218.7, "VASP_eV": {"N and Na at 400 eV": 59.21, "N and Na_pv at 400 eV": 238.7, "N_h_GW and Na_sv_GW at 900 eV": 303.9}, "error_in_%": {"N and Na at 400 eV": -72.9, "N and Na_pv at 400 eV": 9.2, "N_h_GW and Na_sv_GW at 900 eV": 39.0}}, {"distance_Å": 0.6, "all_electrons_eV": 120.4, "VASP_eV": {"N and Na at 400 eV": 43.01, "N and Na_pv at 400 eV": 135.4, "N_h_GW and Na_sv_GW at 900 eV": 169.0}, "error_in_%": {"N and Na at 400 eV": -64.3, "N and Na_pv at 400 eV": 12.5, "N_h_GW and Na_sv_GW at 900 eV": 40.4}}, {"distance_Å": 0.7, "all_electrons_eV": 69.49, "VASP_eV": {"N and Na at 400 eV": 34.87, "N and Na_pv at 400 eV": 77.99, "N_h_GW and Na_sv_GW at 900 eV": 93.61}, "error_in_%": {"N and Na at 400 eV": -49.8, "N and Na_pv at 400 eV": 12.2, "N_h_GW and Na_sv_GW at 900 eV": 34.7}}, {"distance_Å": 0.8, "all_electrons_eV": 41.95, "VASP_eV": {"N and Na at 400 eV": 29.37, "N and Na_pv at 400 eV": 46.17, "N_h_GW and Na_sv_GW at 900 eV": 52.39}, "error_in_%": {"N and Na at 400 eV": -30.0, "N and Na_pv at 400 eV": 10.1, "N_h_GW and Na_sv_GW at 900 eV": 24.9}}, {"distance_Å": 0.9, "all_electrons_eV": 26.35, "VASP_eV": {"N and Na at 400 eV": 23.49, "N and Na_pv at 400 eV": 28.44, "N_h_GW and Na_sv_GW at 900 eV": 30.5}, "error_in_%": {"N and Na at 400 eV": -10.8, "N and Na_pv at 400 eV": 7.9, "N_h_GW and Na_sv_GW at 900 eV": 15.7}}, {"distance_Å": 1.0, "all_electrons_eV": 16.96, "VASP_eV": {"N and Na at 400 eV": 17.48, "N and Na_pv at 400 eV": 18.06, "N_h_GW and Na_sv_GW at 900 eV": 18.68}, "error_in_%": {"N and Na at 400 eV": 3.0, "N and Na_pv at 400 eV": 6.5, "N_h_GW and Na_sv_GW at 900 eV": 10.1}}, {"distance_Å": 1.1, "all_electrons_eV": 10.9, "VASP_eV": {"N and Na at 400 eV": 12.17, "N and Na_pv at 400 eV": 11.53, "N_h_GW and Na_sv_GW at 900 eV": 11.74}, "error_in_%": {"N and Na at 400 eV": 11.7, "N and Na_pv at 400 eV": 5.8, "N_h_GW and Na_sv_GW at 900 eV": 7.7}}, {"distance_Å": 1.2, "all_electrons_eV": 6.757, "VASP_eV": {"N and Na at 400 eV": 7.884, "N and Na_pv at 400 eV": 7.152, "N_h_GW and Na_sv_GW at 900 eV": 7.293}, "error_in_%": {"N and Na at 400 eV": 16.7, "N and Na_pv at 400 eV": 5.8, "N_h_GW and Na_sv_GW at 900 eV": 7.9}}, {"distance_Å": 1.3, "all_electrons_eV": 3.876, "VASP_eV": {"N and Na at 400 eV": 4.641, "N and Na_pv at 400 eV": 4.124, "N_h_GW and Na_sv_GW at 900 eV": 4.291}, "error_in_%": {"N and Na at 400 eV": 19.8, "N and Na_pv at 400 eV": 6.4, "N_h_GW and Na_sv_GW at 900 eV": 10.7}}, {"distance_Å": 1.4, "all_electrons_eV": 1.844, "VASP_eV": {"N and Na at 400 eV": 2.293, "N and Na_pv at 400 eV": 1.995, "N_h_GW and Na_sv_GW at 900 eV": 2.193}}, {"distance_Å": 1.5, "all_electrons_eV": 0.346, "VASP_eV": {"N and Na at 400 eV": 0.589, "N and Na_pv at 400 eV": 0.453, "N_h_GW and Na_sv_GW at 900 eV": 0.645}}, {"distance_Å": 1.6, "all_electrons_eV": -0.803, "VASP_eV": {"N and Na at 400 eV": -0.683, "N and Na_pv at 400 eV": -0.72, "N_h_GW and Na_sv_GW at 900 eV": -0.549}}]}, "notes_on_the_results": {"doubts": ["At 2 Å a coupled-cluster amplitude is over 0.25, so one determinant describes the pair poorly, and MP2 and CCSD(T) are less sure there."]}, "run_times": ["a free atom's levels in PySCF, in r²SCAN and then Hartree–Fock, to choose its frozen core, 2 runs (1 atoms): 2 to 3 s each on 16 vCPUs (AMD EPYC).", "all-electron runs of a free atom in PySCF: a search of its configurations in r²SCAN, and then LDA, PBE0, ωB97M-V, Hartree–Fock, MP2 and CCSD(T), 2 runs (1 atoms): 9 to 11 s each on 16 vCPUs (AMD EPYC).", "all-electron runs of the pair at each distance in PySCF: a search of its configurations in r²SCAN, and then LDA, PBE0, ωB97M-V, Hartree–Fock, MP2 and CCSD(T) (2 atoms): 394 s on 16 vCPUs (AMD EPYC).", "a search of the pair's configurations, in all-electron Hartree–Fock in PySCF (2 atoms): 33 s on 16 vCPUs (AMD EPYC).", "all-electron r²SCAN single points without spin in PySCF, of the pair and its atoms (2 atoms): 24 s on 16 vCPUs (AMD EPYC)."]}